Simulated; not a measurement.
{"material": "Cu₉In₄ with Pt on 7 of 36 Cu sites and Zn on 6 of 16 In sites", "family": "alloyed compounds of solder joints and wire bonds", "design": {"compound": "Cu9In4", "pad_additive": "Pt", "pad_percent": 20, "solder_additive": "Zn", "solder_percent": 40}, "formula": "Cu29Pt7In10Zn6", "started_from": "a structure of the plain compound from a list of calculated crystals, which a learned potential may have relaxed", "space_group_of_that_start": "P-43m", "method": "r²SCAN, at 0 K, with the cell and atoms relaxed and without spin–orbit coupling", "check_against_measurements": {"summary": "For plain compounds the change of volume passed its check against diffraction, where differences between two missed by 1.6 percentage points (root mean square, 106 crystals), or 2.1 for those of Fe and Co (19). So did an additive's effect on it in alloys without Fe or Co, missing by 0.8 in 10 series. The heat was compared with calorimetry on 52 crystals, and on 11 additions, whose effects it missed by 3.7 kJ for each mole of atoms, against a bar of 2.5, and the energy above rivals is unchecked.", "properties": {"change of volume": {"bar": "missed, with an error in an additive's effect of 1.01 percentage points in alloys with Fe or Co, the only ones that missed, against a bar of 1 and 1.7 for predicting no change", "least_change_taken_as_resolved": "2.2 percentage points"}, "heat of reaction": {"bar": "missed, with an error in a change of 11 kJ for each mole of atoms, against a bar of 8 and 27 for predicting no change", "least_change_taken_as_resolved": "11.1 kJ/mol of atoms"}}}, "warnings": "The compound is in the lowest of the ordered structures that were tried, which isn't always the one that is known, and it may form only when hot or under pressure. Most measured compounds of Cu, Ni, Fe and Co give out more heat than is calculated, so a positive heat needn't mean that one doesn't form. The rivals are the elements and a list of binary compounds, calculated in the same way, with no solid solutions or ternary compounds. Phonons aren't tested.", "volume_change_on_forming_from_the_solid_elements_percent": -6.13, "heat_of_formation_kJ_per_mole_of_atoms": -16.45, "energy_above_its_rivals_kJ_per_mole_of_atoms": 6.96, "rivals_lowest_mixture_by_shares_of_the_atoms": {"Cu": 0.508, "CuZn": 0.099, "Pt7Zn12": 0.104, "PtIn2": 0.288}, "largest_move_of_an_atom_on_relaxing_angstrom": 0.48, "largest_strain_of_the_cells_shape_percent": 0.9, "passes_the_test_of_stability": false, "test_of_stability": "On relaxing, no atom moves by over 0.6 Å and the cell's shape strains by at most 12%. The crystal also lies at most 5 kJ for each mole of atoms above its rivals, or, if the compound without additives already lies above its own rivals, at most 5 kJ more than that.", "volume_cubic_angstrom_per_atom": 14.228, "density_g_per_cm3": 10.659, "structure_before_relaxing": {"cell_angstrom": [[6.3898, -6.3898, 0.0], [6.3898, 6.3898, 0.0], [0.0, 0.0, 9.0366]], "symbols": ["In", "In", "Zn", "In", "In", "In", "Zn", "Zn", "In", "In", "In", "In", "Zn", "Zn", "Zn", "In", "Cu", "Cu", "Cu", "Cu", "Pt", "Cu", "Cu", "Cu", "Pt", "Cu", "Cu", "Cu", "Cu", "Pt", "Cu", "Pt", "Cu", "Cu", "Cu", "Cu", "Cu", "Cu", "Cu", "Cu", "Cu", "Pt", "Pt", "Cu", "Cu", "Cu", "Cu", "Cu", "Cu", "Cu", "Cu", "Pt"], "fractional_positions": [[0.80826, 0.19174, 0.53578], [0.19174, 0.80826, 0.53578], [0.80826, 0.46422, 0.80826], [0.12693, 0.87307, 0.12693], [0.19174, 0.46422, 0.19174], [0.80826, 0.53577, 0.19174], [0.19174, 0.53578, 0.80826], [0.53578, 0.19174, 0.80826], [0.46422, 0.19174, 0.19174], [0.53578, 0.80826, 0.19174], [0.87307, 0.12693, 0.12693], [0.19174, 0.19174, 0.46422], [0.46423, 0.80826, 0.80826], [0.87307, 0.87307, 0.87307], [0.80826, 0.80826, 0.46422], [0.12693, 0.12693, 0.87307], [0.32074, 0.32074, 0.96823], [0.67926, 0.96823, 0.67926], [0.64142, 0.0, 0.0], [0.5, 0.85707, 0.5], [0.66966, 0.33034, 0.33034], [0.96823, 0.32074, 0.32074], [0.59797, 0.59797, 0.40203], [0.96823, 0.67926, 0.67926], [0.16891, 0.16891, 0.1689], [0.59797, 0.40203, 0.59797], [0.5, 0.5, 0.85707], [0.5, 0.5, 0.14293], [0.32074, 0.67926, 0.03177], [0.33034, 0.66966, 0.33034], [0.32074, 0.03177, 0.67926], [0.8311, 0.8311, 0.16891], [0.32074, 0.96823, 0.32074], [0.14293, 0.5, 0.5], [0.5, 0.14293, 0.5], [0.67926, 0.32074, 0.03177], [0.40203, 0.59797, 0.59797], [-0.0, 0.35858, 0.0], [0.35858, 0.0, 0.0], [0.03177, 0.32074, 0.67926], [0.0, 0.0, 0.64142], [0.33034, 0.33034, 0.66966], [0.83109, 0.16891, 0.8311], [0.40203, 0.40203, 0.40203], [0.67926, 0.67926, 0.96823], [0.0, 0.64142, 0.0], [0.67926, 0.03177, 0.32074], [0.85707, 0.5, 0.5], [0.0, 0.0, 0.35858], [0.66966, 0.66966, 0.66966], [0.03177, 0.67926, 0.32074], [0.1689, 0.8311, 0.8311]]}, "structure_after_relaxing": {"cell_angstrom": [[6.4262, -6.3393, 0.0045], [6.4262, 6.3393, 0.0045], [0.0065, 0.0, 9.0806]], "symbols": ["In", "In", "Zn", "In", "In", "In", "Zn", "Zn", "In", "In", "In", "In", "Zn", "Zn", "Zn", "In", "Cu", "Cu", "Cu", "Cu", "Pt", "Cu", "Cu", "Cu", "Pt", "Cu", "Cu", "Cu", "Cu", "Pt", "Cu", "Pt", "Cu", "Cu", "Cu", "Cu", "Cu", "Cu", "Cu", "Cu", "Cu", "Pt", "Pt", "Cu", "Cu", "Cu", "Cu", "Cu", "Cu", "Cu", "Cu", "Pt"], "fractional_positions": [[0.82067, 0.19226, 0.54433], [0.19226, 0.82067, 0.54433], [0.79752, 0.46714, 0.807], [0.14085, 0.85503, 0.14054], [0.17791, 0.46903, 0.17567], [0.81534, 0.53876, 0.17962], [0.19731, 0.54465, 0.80775], [0.54465, 0.19731, 0.80775], [0.46903, 0.17791, 0.17567], [0.53876, 0.81534, 0.17962], [0.85503, 0.14085, 0.14054], [0.17976, 0.17976, 0.47229], [0.46714, 0.79752, 0.807], [0.87373, 0.87373, 0.8792], [0.80031, 0.80031, 0.47116], [0.13855, 0.13855, 0.85039], [0.33795, 0.33795, 0.96797], [0.6696, 0.96513, 0.68356], [0.63907, -0.01379, -0.03358], [0.50764, 0.84507, 0.50783], [0.673, 0.32514, 0.32539], [0.97591, 0.33921, 0.33663], [0.60138, 0.60138, 0.40484], [0.96513, 0.6696, 0.68356], [0.16227, 0.16227, 0.16171], [0.60151, 0.4014, 0.60461], [0.50716, 0.50716, 0.84471], [0.49855, 0.49855, 0.15088], [0.3385, 0.66441, 0.01138], [0.32514, 0.673, 0.32539], [0.36461, 0.0206, 0.68993], [0.83792, 0.83792, 0.16574], [0.33921, 0.97591, 0.33663], [0.15161, 0.50027, 0.50217], [0.50027, 0.15161, 0.50217], [0.66441, 0.3385, 0.01138], [0.4014, 0.60151, 0.60461], [-0.00738, 0.36315, -0.0183], [0.36315, -0.00738, -0.0183], [0.0206, 0.36461, 0.68993], [-0.03723, -0.03723, 0.64662], [0.32693, 0.32693, 0.67892], [0.83329, 0.16568, 0.8386], [0.4007, 0.4007, 0.404], [0.683, 0.683, 0.9531], [-0.01379, 0.63907, -0.03358], [0.67689, 0.01512, 0.35158], [0.84507, 0.50764, 0.50783], [-0.01411, -0.01411, 0.36813], [0.671, 0.671, 0.67092], [0.01512, 0.67689, 0.35158], [0.16568, 0.83329, 0.8386]]}, "additives_sites": "One ordered arrangement, the lowest that the learned potential PET-MAD found on relaxing candidates. It also gave the starting volume.", "run_times": ["search of arrangements with the learned potential PET-MAD (52 atoms): 383 s on 16 vCPUs (AMD EPYC).", "r²SCAN relaxation of the cell (52 atoms): 3,685 s on 16 vCPUs (AMD EPYC).", "r²SCAN relaxation of the cell (52 atoms): 2,349 s on 60 vCPUs (Intel Xeon).", "r²SCAN bands in the DFT code (52 atoms): 159 s on 60 vCPUs (Intel Xeon)."]}